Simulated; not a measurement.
{"film": "amorphous In–Zn oxide (In:Zn = 1:1)", "defect": "none", "method": "Plane-wave PAW DFT in VASP 6.6.1, with the potentials In_d, Ga_d_GW, Zn, O and H, at 450 eV, in a periodic amorphous cell of about 72 metal atoms, made self-consistent at the one k-point (¼, ¼, ¼). Each run begins with a rough one in PBEsol, which in a charged cell gives a BRMIX warning, as it starts from neutral atoms. Every run is a single point at a structure that r²SCAN relaxed in our DFT code, in a cell that a learned potential had quenched. r²SCAN and LAK are meta-GGAs, and HSE06 is a screened hybrid. A shift is a core electron's binding energy, as XPS sees it, less its element's mean in the perfect cell. An initial-state shift has no hole, and is that of the depth of r²SCAN's 1s level, for the metals too. A shift with the hole comes from the cost in total energy of taking an electron from one atom's O 1s, In 3d, Ga 2p or Zn 2p shell and out of the cell, while the valence electrons relax, without spin, and the atoms and the other core electrons are held. That cost less the 1s level's depth is set against its mean over eight O, or two atoms of that metal, drawn at random from the perfect cell, and the difference is added to the initial-state shift. So a cell's drawn atoms of one element have the same mean shift in every method, and the methods' agreement on the metals is partly by construction. The crystals were relaxed in r²SCAN in VASP, and then run likewise. In, Ga and Zn count as bonded to O within 2.65, 2.35 and 2.5 Å, and to H within 2.45, 2.2 and 2.25, and H to O within 1.3.", "film's_making": "The film is modelled by 7 cubic, periodic and stoichiometric cells of 162 atoms, with no surface and no hydrogen of their own. A learned potential cooled each from a melt, at 10 K/ps from 1,900 to 700 K, at no pressure. 5 more of this film's cells were dropped for beginning to crystallise. r²SCAN relaxed the cells to zero pressure, though a cube keeps a shear stress of about 1 GPa, and aged them: it put a vacancy (neutral, and +2) or a proton at each O, or a hydride beside each metal atom, relaxed, undid that and relaxed again, and kept any form that was over 0.04 eV lower with no O–O or metal–metal bond. A wider search can still find lower ones. A sputtered or ALD film isn't made so, and its structure may differ.", "known_errors": "An initial-state shift can have the wrong sign beside a defect: in our first 450 or so defects, r²SCAN's hole added 0.4 to 1.0 eV at a hydroxyl, and took 0.3 to 1.0 eV from a metal with trapped electrons, 0.2 ± 0.1 from a hydride's metal and 0.1 ± 0.2 from an O beside a vacancy. Beside a charged defect that was alone, with no free carriers, the shifts would be roughly 0.2 eV higher for each positive charge and lower for each negative one, which can be 100% of them, and that isn't added. The few drawn atoms leave the zero of the shifts with a hole unsure by about 0.04 eV, or 8% of a shift of 0.5 eV. In five defects' cells, a cutoff of 600 eV or four k-points moved r²SCAN's shifts by at most 0.01 eV, or 2% of their mean size. Between gases, such shifts were within about 5% of those of PySCF with all electrons, though each metal had only two or three gases. No larger cell was tried, and no second code has repeated a film.", "lab_check": "Against hydroxyls' measured O 1s shifts in eight crystalline hydroxides and oxyhydroxides, r²SCAN's were 14% (0.16 eV) off on average, mostly too small, which passes our bar of 25%. LAK's and HSE06's were 12% off. In amorphous InGaZnO₄, ZnGa₂O₄ and ZnAl₂O₄, seven separations of O 1s from a metal's line, less the same in that metal's own oxide, were 92% (0.23 eV) off in r²SCAN, which misses that bar, though the sources themselves scatter by 0.1 to 0.3 eV. The shifts of metal–metal bonds in GaSe and InSe had the right sign and were 33% too small, but are too few for a test. No shift at a vacancy or a hydride was checked.", "series": "XPS shifts: perfect cells of amorphous In–Zn oxide (In:Zn = 1:1)", "cell": {"name": "cell 4", "atoms": "In36 Zn36 O90", "side_Å": 12.76, "film's_density_g/cm³": 6.32}, "atoms": [{"line": "In 3d of atom 15", "neighbours": "O at 2.05, 2.06, 2.09, 2.22 and 2.36 Å; nearest metal Zn at 3.21 Å", "initial-state_shift_in_r²SCAN_eV": 0.3, "shift_with_the_hole_eV": {"r²SCAN": 0.31, "LAK": 0.3, "HSE06": 0.32}}, {"line": "In 3d of atom 33", "neighbours": "O at 2.07, 2.08, 2.12, 2.18 and 2.30 Å; nearest metal Zn at 3.04 Å", "initial-state_shift_in_r²SCAN_eV": 0.04, "shift_with_the_hole_eV": {"r²SCAN": 0.04, "LAK": 0.05, "HSE06": 0.02}}, {"line": "Zn 2p of atom 39", "neighbours": "O at 1.90, 2.00, 2.03 and 2.07 Å; nearest metal In at 2.90 Å", "initial-state_shift_in_r²SCAN_eV": 0.15, "shift_with_the_hole_eV": {"r²SCAN": 0.17, "LAK": 0.19, "HSE06": 0.19}}, {"line": "Zn 2p of atom 48", "neighbours": "O at 1.87, 1.96, 2.05 and 2.17 Å; nearest metal Zn at 2.96 Å", "initial-state_shift_in_r²SCAN_eV": -0.11, "shift_with_the_hole_eV": {"r²SCAN": -0.13, "LAK": -0.14, "HSE06": -0.14}}, {"line": "O 1s of atom 72", "neighbours_(and_how_many_O_each_metal_has)": "Zn at 1.92 Å (4 O), In at 2.15 Å (5 O), In at 2.39 Å (6 O), In at 2.41 Å (6 O)", "initial-state_shift_in_r²SCAN_eV": -0.27, "shift_with_the_hole_eV": {"r²SCAN": -0.37, "LAK": -0.36, "HSE06": -0.39}}, {"line": "O 1s of atom 77", "neighbours_(and_how_many_O_each_metal_has)": "Zn at 1.92 Å (4 O), In at 2.15 Å (6 O), In at 2.18 Å (6 O), In at 2.26 Å (6 O)", "initial-state_shift_in_r²SCAN_eV": -0.45, "shift_with_the_hole_eV": {"r²SCAN": -0.34, "LAK": -0.36, "HSE06": -0.36}}, {"line": "O 1s of atom 123", "neighbours_(and_how_many_O_each_metal_has)": "Zn at 2.04 Å (4 O), In at 2.15 Å (6 O), In at 2.18 Å (6 O), In at 2.41 Å (6 O)", "initial-state_shift_in_r²SCAN_eV": -0.27, "shift_with_the_hole_eV": {"r²SCAN": -0.34, "LAK": -0.32, "HSE06": -0.35}}, {"line": "O 1s of atom 128", "neighbours_(and_how_many_O_each_metal_has)": "Zn at 2.00 Å (4 O), Zn at 2.01 Å (4 O), In at 2.09 Å (5 O), In at 2.25 Å (6 O)", "initial-state_shift_in_r²SCAN_eV": 0.04, "shift_with_the_hole_eV": {"r²SCAN": 0.08, "LAK": 0.07, "HSE06": 0.08}}, {"line": "O 1s of atom 132", "neighbours_(and_how_many_O_each_metal_has)": "Zn at 1.93 Å (4 O), Zn at 1.99 Å (4 O), In at 2.10 Å (6 O), In at 2.24 Å (6 O)", "initial-state_shift_in_r²SCAN_eV": 0.4, "shift_with_the_hole_eV": {"r²SCAN": 0.47, "LAK": 0.46, "HSE06": 0.49}}, {"line": "O 1s of atom 148", "neighbours_(and_how_many_O_each_metal_has)": "Zn at 2.16 Å (4 O), Zn at 2.27 Å (4 O), In at 2.30 Å (5 O), In at 2.35 Å (6 O), In at 2.40 Å (6 O)", "initial-state_shift_in_r²SCAN_eV": 0.06, "shift_with_the_hole_eV": {"r²SCAN": -0.21, "LAK": -0.19, "HSE06": -0.2}}, {"line": "O 1s of atom 157", "neighbours_(and_how_many_O_each_metal_has)": "Zn at 2.00 Å (4 O), Zn at 2.04 Å (4 O), In at 2.11 Å (5 O), In at 2.29 Å (5 O)", "initial-state_shift_in_r²SCAN_eV": 0.42, "shift_with_the_hole_eV": {"r²SCAN": 0.4, "LAK": 0.41, "HSE06": 0.42}}, {"line": "O 1s of atom 160", "neighbours_(and_how_many_O_each_metal_has)": "Zn at 1.89 Å (4 O), Zn at 1.98 Å (4 O), In at 2.04 Å (6 O), In at 2.15 Å (6 O)", "initial-state_shift_in_r²SCAN_eV": 0.22, "shift_with_the_hole_eV": {"r²SCAN": 0.46, "LAK": 0.43, "HSE06": 0.46}}], "initial-state_shifts_of_all_its_atoms_in_r²SCAN_eV": {"In": {"atoms": 36, "standard_deviation": 0.3, "least": -0.84, "most": 0.66, "mean_by_neighbours,_where_three_or_more_have_them": {"the 13 with 5 O": 0.17, "the 23 with 6 O": -0.1}}, "Zn": {"atoms": 36, "standard_deviation": 0.21, "least": -0.52, "most": 0.53, "mean_by_neighbours,_where_three_or_more_have_them": {"the 32 with 4 O": 0.0, "the 4 with 5 O": 0.04}}, "O": {"atoms": 90, "standard_deviation": 0.32, "least": -0.99, "most": 0.67, "mean_by_neighbours,_where_three_or_more_have_them": {"the 4 with In2Zn": -0.45, "the 22 with In2Zn2": 0.04, "the 3 with In2Zn3": -0.09, "the 4 with In3": -0.15, "the 23 with In3Zn": 0.05, "the 10 with In4": 0.01, "the 5 with InZn2": -0.37, "the 16 with InZn3": 0.13}}}, "mean_binding_energy_of_O_1s_less_a_metal_line's,_less_the_same_in_its_crystalline_oxide_eV": {"In 3d, against In₂O₃": {"r²SCAN": -0.08, "LAK": -0.09, "HSE06": -0.14}, "Zn 2p, against ZnO": {"r²SCAN": -0.57, "LAK": -0.58, "HSE06": -0.55}}, "mean_seconds_for_one_hole_on_16_vCPUs,_with_the_last_two_starting_from_r²SCAN's_orbitals": {"the start in PBEsol": 203, "r²SCAN": 515, "LAK": 492, "HSE06": 2130}, "run_times": ["r²SCAN ground state, with core levels and field gradients, in VASP (162 atoms): 439 s on 16 vCPUs (Intel Xeon).", "single points with a core hole in r²SCAN, then LAK, then HSE06, in VASP, 12 runs (162 atoms): 2,880 to 4,900 s each on 16 vCPUs (AMD EPYC, Intel Xeon).", "LAK ground state, with core levels and field gradients, in VASP (162 atoms): 811 s on 16 vCPUs (AMD EPYC).", "HSE06 ground state, with core levels and field gradients, in VASP (162 atoms): 3,353 s on 16 vCPUs (Intel Xeon)."]}